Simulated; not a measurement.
{"formula": "La3BeScS7", "space_group": "P6_3", "property": "spin–orbit splittings at the band edges", "method": {"name": "r²SCAN with spin–orbit coupling", "program": "dft", "known_error": "In our tests on 11 semiconductors with no atom heavier than tellurium, r²SCAN's split-off energies were typically 5% under the measured ones (in Carrier and Wei, arXiv:cond-mat/0403409), while its gaps are usually too narrow, and its spin splittings have had only one test against measurement (Sakano et al., arXiv:1205.3005)."}, "notes": ["The bands, and so the gap, were made self-consistent with spin–orbit coupling, with no atom moved.", "Coordinates of k are in the reciprocal axes of the conventional cell.", "The remaining notes are on the crystal's structure and ground state.", "The gap in r²SCAN is typically 20 to 30% too narrow, by our tests."], "values": {"r²SCAN_gap_without_the_coupling_eV": 1.34, "r²SCAN_gap_with_the_coupling_eV": 1.3, "valence_top_at": "near k = (0, 0, 0.04)", "conduction_bottom_at": "K", "valence_split_off_energy_eV": 0.12, "valence_spin_splitting_meV": 21, "conduction_spin_splitting_meV": 0}, "structure": {"cell": {"a": 10.244, "c": 6.107}, "sites": [["La", "6c", 0.1398, 0.3942, 0], ["Be", "2b", "1/3", "2/3", 0.4121], ["Sc", "2a", 0, 0, 0.2916], ["S", "2b", "1/3", "2/3", 0.7605], ["S", "6c", 0.082, 0.2292, 0.5438], ["S", "6c", 0.1141, 0.5938, 0.2819]], "relaxed_in": "r²SCAN", "starting_structure": "a calculated one from the Materials Project"}, "ground_state": {"method": "r²SCAN", "program": "dft", "energy_above_hull_meV_per_atom": 59, "magnetic_order": "none"}, "notes_on_the_results": {"notes": ["Without the coupling, the valence edge at Γ has three levels within 13 meV. With it, the second pair of levels there lies 1.5 meV lower than the first, and the third 118 meV lower. That fits one threefold level which the crystal field has split, with a split-off energy of 117 meV, though the levels' orbitals weren't examined.", "Without the coupling, the conduction edge isn't a threefold level that lies clear of the other bands, so it gets no split-off energy.", "Spins at the valence edge: the band's two branches lie 21 meV apart. The edge lies 0.043 Å⁻¹ from Γ, where time reversal makes them meet, and 5.1 meV higher than the band there. At Γ the level is fourfold, or nearly, so no one linear coefficient describes it. In the directions that were tried, a step of 0.004 Å⁻¹ parts the two levels nearest the gap as an α of up to 0.30 eV Å would, which doesn't count.", "Spins at the conduction edge: the band's two branches lie within 1 meV of each other. The edge is a valley away from the k-points at which time reversal makes them meet, so it has no linear coefficient."]}, "run_times": {"this_property": ["r²SCAN+SOC single point with band energies (24 atoms, 36 k-points, with a search for the band edges over many further k-points): 1.8 min on 16 vCPUs (AMD EPYC)."]}}